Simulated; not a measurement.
{"title": "Selective deposition: binding and first reactions of RuCp₂ [bis(cyclopentadienyl)ruthenium] on hydroxylated wurtzite ZnO(0001), with 5.6 bridging OH per nm²", "notation": "A star marks what is bound to the surface. Cp is cyclopentadienyl.", "series": [{"series": "Selective deposition: RuCp₂ [bis(cyclopentadienyl)ruthenium] on each surface", "what_changes": "the surface"}, {"series": "Selective deposition: each precursor on hydroxylated wurtzite ZnO(0001), with 5.6 bridging OH per nm²", "what_changes": "the precursor"}], "method": {"slab": "The slab was cut from the bulk crystal, with 4 bilayers, of which the lowest 2 are held. It has one OH for every two top Zn, at places that were sought with the learned potential PET-MAD and ranked in r²SCAN+rVV10. Its back has H on half of the O, which fills its bands. For this record DFT relaxed all but the 54 held atoms of the slab's 114 (Zn₄₈H₁₂O₅₄), in a periodic cell of 11.17 by 11.17 Å at 120° (1.08 nm²) that is 32.5 Å high.", "dft": "Plane-wave PAW DFT, with a cutoff of 540 eV (around which the plane waves fade out), the Γ point alone, Gaussian smearing of 0.01 eV and a dipole correction. Each gas is one molecule in a box, at the same cutoff. Structures were converged on r²SCAN+rVV10's own forces, to 0.03 eV/Å unless a doubt says otherwise, by our optimiser, in which a learned potential only chooses the next point. Each energy is then a single point with a search for lower electronic states, magnetic ones included. The values in HSE06-D3(BJ), optB88-vdW, rev-vdW-DF2 and ωB97M-V are such single points on r²SCAN+rVV10's structures, and not those methods' own minima or saddles. ωB97M-V was run only where r²SCAN+rVV10 gives the slab a gap of over 1.2 eV in all the states concerned.", "search_for_poses": "Poses of the whole molecule were proposed by the learned potential PET-MAD-S 1.6.0 and another learned potential, from 240 starts and by brief heating. DFT relaxed 7 of the lowest. The bound state is the lowest that stayed whole, of those and of the reactions' own starts, and a lower one may exist.", "search_for_reactions": "The sorts of reaction were chosen by rule, from the molecule's groups and the face's sites. Each was searched with the potential PET-MAD (PET-MAD-S 1.6, learned from r²SCAN without spin), with D3(BJ) added, from many docked starts at a few sites of each kind and from the lowest poses, by climbing from half-made bonds and by driving them. A second search with a learned potential proposed further paths. DFT followed the likeliest paths of the likeliest sorts, going by their tops and by how firmly their products are held. A product is its own path's, where one was joined, and a lower one may lie at another site. A saddle has a negative curvature in DFT, and was followed down on both sides. No barrier was searched for between the gas, the bound state and a path's own start. A lower path, or another reaction altogether, may exist.", "warnings": "The optimiser's points go through the program's interface for dynamics, which can warn of a trajectory's energy whenever the search jumps to an unrelated structure. A real change of electronic state at a given structure shows against its single point, and is then listed as a doubt.", "states": "All of these are r²SCAN+rVV10's, unless a key names another method. An atom's number is its place in the cell, and a bonded neighbour is any atom within about 1.3 times the sum of the covalent radii, which at a saddle can be a mere contact. Energies count from the surface before the step, with any arriving gas far away. An imaginary wavenumber is from DFT's curvature along a direction that the optimiser's model gave, so its size is a lower limit. A slab's gap and edges are those of the whole thin slab at its k-points, surface states and underside included, so they aren't the material's own. Where a molecule has no bound empty level, its LUMO is a state of its box. The dipole is the whole cell's, and is positive where its positive end is on top. Positions are those of the molecule and the atoms that hold it, with the vacuum along +z."}, "known_errors": ["This method's transition states missed our check against measurements: r²SCAN+rVV10 put 18 of 19, mostly of small molecules on silicon and metals, lower against the gas than experiments do, and was off by 0.38 eV on average (76% of their mean size, or 3.7 decades in a rate at 250 °C), and rev-vdW-DF2 by 0.30 eV (59%). A second check judged r²SCAN+rVV10's mean errors by pass marks that we fixed beforehand. Its measurements are mostly of small molecules, and its desorptions mostly of weakly bound ones, near 200 K. The 55 free-energy barriers to desorption from metals were 22% off, mostly too high, which passes, but is no better than guessing one value for all (rev-vdW-DF2 was 30% off, mostly too low, and misses). Without Au and Ag r²SCAN+rVV10's error is 32%, which would miss. The 31 on bare oxides and graphite were 18% off, which passes (rev-vdW-DF2 was 29% off, and misses). The 20 prefactors of desorption were 1.5 decades off, mostly too high, which only just passes, but is no better than guessing one value for all. The 16 free-energy barriers to a first reaction on metals were 26% off, mostly too low, which misses (rev-vdW-DF2 was 26% off, mostly too low, and misses). The 14 free-energy barriers to a layer's decomposition on metals were 51% off, mostly too high, which misses, and is no better than guessing one value for all (rev-vdW-DF2 was 50% off, and misses). The worst was four times too high, in a perfect layer that left its fragments no free site, and 3 more layers gave no value. The 10 chances that a precursor reacts at a collision were 4.2 decades off, too high in 8, which misses, and is no better than guessing one value for all (rev-vdW-DF2 was 4.0 decades off, too high in 8, and misses). About half of those references are our estimates from the dose that saturates a face, whereas the calculation is for its best site. The 12 chances that H₂ or CH₄ reacts at a collision with a metal were 1.6 decades off, too high in 12, which passes (rev-vdW-DF2 was 1.0 decades off, too high in 10, and passes). The 43 full layers' densities were 27% off, which misses. On metals the outcome was right for 42 of 43 molecules that react on heating, and 18 of 27 that leave whole, which misses. Another 5 of its slowest cases hadn't ended. No rate was checked for a precursor of Mo, Ru or Hf, on a native oxide, or for any precursor on a layer.", "In r²SCAN+rVV10, 39 bound states moved by 0.02 eV on average (1% of the binding), and by 0.2 eV at most. The tops of 34 fastest reactions moved by 0.11 eV (11% of the barrier): four were lower by 0.1 to 0.5 eV, and three were higher, the worst by 0.8 and 1.2 eV. Once a slower reaction's top fell by 0.5 eV, which made it the fastest. Both searches share their potentials and their rules for sites, so they can miss the same path.", "Outside the rates, energies are electronic ones, extrapolated to no smearing, with no zero-point, thermal or entropy terms and no spin–orbit coupling. They hold for this slab and coverage, and the slab's size wasn't varied for this case.", "The face is one ideal slab, without steps, defects or impurities other than any that its description names, and it carries one such molecule in each cell.", "These are calculated steps on ideal slabs, and no forecast of whether or where a film grows, even where the methods agree. A rule that we built on such steps called 22 of 50 published cases of selective deposition rightly (44%), where always saying “no selectivity” gets 25."], "doubts": ["The slab is undoped, so the field of the crystal's spontaneous polarisation isn't screened by carriers."], "binding": {"value": {"quantity": "adsorption energy, which is negative where it binds. With its sign turned it's the barrier to desorption, if none lies in the way of adsorption", "eV": {"r²SCAN+rVV10": -0.81, "HSE06-D3(BJ)": -0.83, "optB88-vdW": -0.79, "rev-vdW-DF2": -0.57, "ωB97M-V": -0.82}, "agreement": "The slab's 5 methods with dispersion agree on the sign, and span 0.26 eV, or 32% of r²SCAN+rVV10's value."}, "relaxed_poses_above_the_lowest_in_r²SCAN+rVV10_eV": "0.00, 0.02, 0.02, 0.02, 0.03, 1.10, 1.34. These are the relaxations' own energies, before any search for a lower magnetic state.", "held_by": "no bond or hydrogen bond, going by distances", "shortest_distances_Å": {"its H to the face's Zn": 2.68}, "states": {"the surface alone": {"bonded_neighbours_Å": {"Zn97": "O85 1.94, O88 1.94, O79 1.95, O103 2.09", "Zn99": "O87 1.94, O90 1.94, O81 1.95, O105 2.09"}, "bader_charges_e": {"Zn97": 1.29, "Zn99": 1.29}, "gap_eV": {"r²SCAN+rVV10": 1.57, "HSE06-D3(BJ)": 2.86}, "band_edges_from_the_vacuum_eV": {"r²SCAN+rVV10": {"highest_filled": -4.23, "lowest_empty": -2.67}, "HSE06-D3(BJ)": {"highest_filled": -4.99, "lowest_empty": -2.13}}, "dipole_e_Å": 0.35}, "the free molecule": {"bonded_neighbours_Å": {"Ru115": "10 C at 2.18 to 2.18", "H122": "C117 1.08", "H135": "C130 1.08"}, "bader_charges_e": {"Ru115": 0.66, "H122": 0.04, "H135": 0.04}, "homo_lumo_gap_eV": {"r²SCAN+rVV10": 4.29, "HSE06-D3(BJ)": 5.16}}, "the bound molecule": {"bonded_neighbours_Å": {"Zn97": "O88 1.93, O85 1.94, O79 1.95, O103 2.10", "Zn99": "O87 1.93, O90 1.94, O81 1.95, O105 2.10", "Ru115": "10 C at 2.18 to 2.18", "H122": "C117 1.08", "H135": "C130 1.08"}, "bader_charges_e": {"Zn97": 1.29, "Zn99": 1.29, "Ru115": 0.67, "H122": 0.05, "H135": 0.05, "sum over the atoms from the gas": -0.02}, "gap_eV": {"r²SCAN+rVV10": 1.6, "HSE06-D3(BJ)": 2.91}, "dipole_e_Å": 0.37}}, "vibrations": {"method": "r²SCAN+rVV10, harmonic, with imaginary wavenumbers written as negative", "moving_atoms": "C10H10Ru", "zero_point_energy_less_the_reactants_eV": 0.02, "wavenumbers_per_cm": [3232, 3232, 3223, 3222, 3215, 3214, 3206, 3205, 3190, 3189, 1428, 1428, 1426, 1425, 1383, 1379, 1362, 1358, 1262, 1261, 1121, 1118, 1068, 1058, 1055, 1046, 1014, 1008, 1002, 997, 909, 906, 898, 894, 864, 850, 847, 846, 833, 828, 827, 819, 817, 807, 609, 607, 601, 600, 459, 458, 399, 394, 384, 334, 162, 154, 65, 49, 48, 45, 43, 34, 28]}, "positions_Å": "O79 -3.79 9.63 14.97; O81 -3.79 3.20 14.97; O85 -1.05 8.04 14.61; O87 -1.06 1.57 14.58; O88 -1.06 11.27 14.58; O90 -1.05 4.80 14.61; Zn97 -1.87 9.66 15.29; Zn99 -1.87 3.17 15.29; O103 -0.31 9.68 16.69; O105 -0.31 3.16 16.69; Ru115 -2.84 6.42 19.70; C116 -3.96 8.23 19.23; C117 -2.74 8.23 18.49; C118 -1.66 8.23 19.43; C119 -2.22 8.23 20.75; C120 -3.64 8.23 20.62; H121 -4.95 8.24 18.79; H122 -2.64 8.23 17.42; H123 -0.60 8.22 19.19; H124 -1.66 8.23 21.67; H125 -4.35 8.23 21.43; C126 -3.97 4.62 19.23; C127 -3.65 4.62 20.63; C128 -2.23 4.62 20.75; C129 -1.67 4.61 19.44; C130 -2.75 4.61 18.50; H131 -4.96 4.62 18.80; H132 -4.36 4.63 21.44; H133 -1.67 4.62 21.68; H134 -0.61 4.61 19.19; H135 -2.65 4.60 17.42"}, "reactions": [{"sort": "scission of its Ru–C₅H₅ bond", "equation": "RuCp₂ → Ru(C₅H₅)* + C₅H₅*", "outcome": "DFT joined no sound path from the reactants to the product. Nor did it find a saddle near the proposed top. DFT relaxed another start to a lower form of the product than the path's end, and that gives the reaction energy. No way to it was joined.", "doubts": ["Some of these results are doubtful; see the notes after them."], "values": [{"quantity": "barrier, from the bound molecule to the constrained top", "eV": {"r²SCAN+rVV10": 1.52, "HSE06-D3(BJ)": 1.45, "optB88-vdW": 1.43, "rev-vdW-DF2": 1.56}, "agreement": "The slab's 4 methods with dispersion span 0.13 eV, or 9% of r²SCAN+rVV10's value."}, {"quantity": "energy of the constrained top, from the reactants apart", "eV": {"r²SCAN+rVV10": 0.71, "HSE06-D3(BJ)": 0.61, "optB88-vdW": 0.64, "rev-vdW-DF2": 0.99}, "agreement": "The slab's 4 methods with dispersion agree on the sign, and span 0.38 eV, or 54% of r²SCAN+rVV10's value."}, {"quantity": "reaction energy with all the products on the surface, from the reactants apart", "eV": {"r²SCAN+rVV10": -0.54, "HSE06-D3(BJ)": -0.56, "optB88-vdW": -0.52, "rev-vdW-DF2": -0.19}, "agreement": "The slab's 4 methods with dispersion agree on the sign, and span 0.37 eV, or 69% of r²SCAN+rVV10's value."}], "states": [{"state": "the constrained top", "lengths_Å": {"Ru115–O103": 2.02, "C126–Zn101": 2.64, "Ru115–C126": 5.05, "Ru115–C127": 4.6, "Ru115–C128": 3.4, "Ru115–C129": 3.18, "Ru115–C130": 4.3}, "bonded_neighbours_Å": {"Zn101": "O83 1.96, O89 1.97, O87 2.00, C127 2.31", "O103": "H109 0.97, Zn97 1.99, Ru115 2.02", "Ru115": "O103 2.02, O106 2.12, C120 2.08, C116 2.10, C118 2.11, C117 2.12, C119 2.14", "C126": "H131 1.09, C130 1.39, C127 1.44", "C127": "H132 1.09, C128 1.42, C126 1.44, Zn101 2.31", "C128": "H133 1.08, C129 1.40, C127 1.42", "C129": "H134 1.08, C128 1.40, C130 1.41", "C130": "H135 1.08, C126 1.39, C129 1.41"}, "bader_charges_e": {"Zn101": 1.23, "O103": -1.23, "Ru115": 0.88, "C126": -0.15, "C127": -0.24, "C128": -0.1, "C129": -0.07, "C130": -0.07}, "gap_eV": {"r²SCAN+rVV10": 0.44, "HSE06-D3(BJ)": 1.36}, "dipole_e_Å": -0.57}, {"state": "the products together on the surface", "bonded_neighbours_Å": {"O80": "Zn98 1.98, Zn94 2.00, Zn92 2.01, Zn68 2.05", "Zn102": "O84 1.95, O106 1.97, O85 1.97, O90 1.97", "Ru115": "O106 2.05, O103 2.08, C120 2.09, C118 2.09, C116 2.11, C117 2.13, C119 2.13", "C116": "H121 1.08, C117 1.42, C120 1.45, Ru115 2.11", "C117": "H122 1.08, C116 1.42, C118 1.44, Ru115 2.13", "C118": "H123 1.08, C119 1.43, C117 1.44, Ru115 2.09", "C119": "H124 1.08, C120 1.43, C118 1.43, Ru115 2.13", "C120": "H125 1.08, C119 1.43, C116 1.45, Ru115 2.09"}, "bader_charges_e": {"O80": -1.27, "Zn102": 1.3, "Ru115": 0.9, "C116": -0.11, "C117": -0.1, "C118": -0.1, "C119": -0.1, "C120": -0.11}, "gap_eV": {"r²SCAN+rVV10": 0.58, "HSE06-D3(BJ)": 1.73}, "dipole_e_Å": -0.32}], "positions_Å": {"the constrained top": "O83 1.62 9.68 14.90; O87 4.50 11.23 14.83; O89 4.52 8.09 14.75; Zn97 -1.88 9.61 15.22; Zn101 3.49 9.61 15.46; O103 -0.83 9.51 16.91; O106 -0.51 6.83 16.85; H109 -0.81 10.42 17.26; Ru115 -1.30 8.14 18.32; C116 -3.00 8.89 19.29; C117 -1.89 9.01 20.17; C118 -1.36 7.68 20.38; C119 -2.17 6.74 19.68; C120 -3.17 7.49 18.97; H121 -3.59 9.69 18.88; H122 -1.51 9.92 20.60; H123 -0.48 7.44 20.97; H124 -2.02 5.67 19.64; H125 -3.93 7.08 18.32; C126 3.17 10.46 17.94; C127 3.16 9.04 17.68; C128 2.08 8.50 18.43; C129 1.44 9.55 19.09; C130 2.09 10.76 18.77; H131 3.94 11.16 17.63; H132 4.03 8.44 17.42; H133 1.86 7.44 18.54; H134 0.60 9.45 19.76; H135 1.82 11.74 19.13", "the products together on the surface": "O83 1.71 9.72 14.72; O87 4.54 11.29 14.77; O89 4.49 8.14 14.73; Zn92 0.89 8.08 15.44; Zn95 0.81 11.33 15.54; Zn97 -1.96 9.53 15.38; Zn101 3.55 9.71 15.36; O103 -2.44 8.89 17.19; O106 -1.19 6.46 17.18; H109 -3.30 9.34 17.35; Ru115 -2.47 7.30 18.53; C116 -4.30 7.36 19.58; C117 -3.32 8.07 20.33; C118 -2.24 7.15 20.60; C119 -2.59 5.86 20.09; C120 -3.84 6.00 19.41; H121 -5.22 7.78 19.20; H122 -3.35 9.11 20.60; H123 -1.32 7.40 21.12; H124 -1.99 4.96 20.15; H125 -4.36 5.21 18.89; C126 2.96 10.25 17.60; C127 2.81 8.85 17.57; C128 1.41 8.55 17.59; C129 0.72 9.78 17.70; C130 1.66 10.83 17.68; H131 3.88 10.80 17.71; H132 3.61 8.12 17.58; H133 0.97 7.58 17.80; H134 -0.36 9.88 17.82; H135 1.46 11.87 17.88"}, "notes_on_the_results": {"doubts": ["Its top is no saddle, but a structure on the way that stands in for one, so it's rough.", "In the surface after the step the molecule comes within 2.9 Å of its periodic image, so the values are those of a crowded layer."]}}, {"sort": "exchange of its C₅H₅ with the face's O–H", "equation": "O–H* + RuCp₂ → O–Ru(C₅H₅)* + CpH", "reacting_bonds": {"where_the_path's_search_began": "at an OH bonded to three Zn, with that group's own hydrogen, from a start that also touches an OH bonded to three Zn", "bonds_to_form": ["H109–C126", "Ru115–O103"], "bonds_to_break": ["O103–H109"], "pairs_that_the_search_drew_together": ["Ru115–O106"], "bonds_free_to_break_or_stay": ["Ru115–C126", "Ru115–C127", "Ru115–C128", "Ru115–C129", "Ru115–C130"]}, "outcome": "4 saddles were found on the path.", "values": [{"quantity": "barrier, from the bound molecule to the highest saddle", "eV": {"r²SCAN+rVV10": 1.81, "HSE06-D3(BJ)": 2.06, "optB88-vdW": 1.71, "rev-vdW-DF2": 1.78}, "agreement": "The slab's 4 methods with dispersion span 0.35 eV, or 19% of r²SCAN+rVV10's value."}, {"quantity": "energy of the highest saddle, from the reactants apart", "eV": {"r²SCAN+rVV10": 1.0, "HSE06-D3(BJ)": 1.23, "optB88-vdW": 0.92, "rev-vdW-DF2": 1.21}, "agreement": "The slab's 4 methods with dispersion agree on the sign, and span 0.31 eV, or 31% of r²SCAN+rVV10's value."}, {"quantity": "reaction energy with all the products on the surface, from the reactants apart", "eV": {"r²SCAN+rVV10": 0.47, "HSE06-D3(BJ)": 0.75, "optB88-vdW": 0.31, "rev-vdW-DF2": 0.68}, "agreement": "The slab's 4 methods with dispersion agree on the sign, and span 0.44 eV, or 94% of r²SCAN+rVV10's value."}, {"quantity": "reaction energy with the by-product in the gas, from the reactants apart", "eV": {"r²SCAN+rVV10": 1.47, "HSE06-D3(BJ)": 1.56, "optB88-vdW": 1.2, "rev-vdW-DF2": 1.43}, "agreement": "The slab's 4 methods with dispersion agree on the sign, and span 0.36 eV, or 24% of r²SCAN+rVV10's value."}, {"quantity": "desorption energy of the by-product, which includes the surface's relaxation afterwards, with no barrier searched for", "eV": {"r²SCAN+rVV10": 1.0, "HSE06-D3(BJ)": 0.81, "optB88-vdW": 0.89, "rev-vdW-DF2": 0.75}, "agreement": "The slab's 4 methods with dispersion agree on the sign, and span 0.25 eV, or 25% of r²SCAN+rVV10's value."}], "notes": ["Where two minima follow each other on the path, the saddle between them wasn't located. They can differ in conformation or in bonding."], "states": [{"state": "saddle 4", "is": "a saddle", "energy_eV": 1.0, "lengths_Å": {"H109–C126": 1.31, "Ru115–O103": 2.14, "O103–H109": 1.32, "Ru115–O106": 2.16, "Ru115–C126": 3.17, "Ru115–C127": 3.63, "Ru115–C128": 3.19, "Ru115–C129": 2.29, "Ru115–C130": 2.35}, "angles_deg": {"O103–H109–C126": 155, "Ru115–C126–H109": 54, "H109–O103–Ru115": 95, "C126–Ru115–O103": 54, "C127–Ru115–O103": 58, "C128–Ru115–O103": 77, "C129–Ru115–O103": 96, "C130–Ru115–O103": 78}, "imaginary_wavenumber_per_cm": 1133, "bonded_neighbours_Å": {"O103": "Zn92 2.05, Zn97 2.06, Ru115 2.14", "O106": "H112 0.97, Zn102 2.00, Ru115 2.16", "H109": "C126 1.31", "Ru115": "C119 2.10, C120 2.14, C118 2.15, C116 2.17, C117 2.19, C129 2.29, C130 2.35, O103 2.14, O106 2.16", "C126": "H131 1.09, H109 1.31, C130 1.46, C127 1.47", "C127": "H132 1.09, C128 1.37, C126 1.47", "C128": "H133 1.08, C127 1.37, C129 1.45", "C129": "H134 1.08, C130 1.42, C128 1.45, Ru115 2.29", "C130": "H135 1.08, C129 1.42, C126 1.46, Ru115 2.35"}, "bader_charges_e": {"O103": -1.18, "O106": -1.22, "H109": 0.37, "Ru115": 0.94, "C126": -0.17, "C127": -0.1, "C128": -0.06, "C129": -0.11, "C130": -0.09}, "gap_eV": {"r²SCAN+rVV10": 0.51, "HSE06-D3(BJ)": 1.54}, "dipole_e_Å": -0.17, "other_bonds_since_the_reactants": "Zn91–O105 and Zn94–O106 parted"}, {"state": "the path's end", "is": "a minimum", "energy_eV": 0.47, "lengths_Å": {"H109–C126": 1.1, "Ru115–O103": 2.1, "O103–H109": 2.44, "Ru115–O106": 2.17, "Ru115–C126": 3.19, "Ru115–C127": 3.54, "Ru115–C128": 3.07, "Ru115–C129": 2.15, "Ru115–C130": 2.16}, "bonded_neighbours_Å": {"O103": "Zn97 2.01, Zn92 2.04, Zn95 2.17, Ru115 2.10", "O106": "H112 0.97, Zn102 2.02, Ru115 2.17", "H109": "C126 1.10", "Ru115": "O103 2.10, O106 2.17, C119 2.10, C129 2.15, C130 2.16, C118 2.16, C120 2.17, C116 2.28, C117 2.29", "C126": "H109 1.10, H131 1.10, C127 1.50, C130 1.51", "C127": "H132 1.08, C128 1.35, C126 1.50", "C128": "H133 1.08, C127 1.35, C129 1.47", "C129": "H134 1.09, C130 1.43, C128 1.47, Ru115 2.15", "C130": "H135 1.08, C129 1.43, C126 1.51, Ru115 2.16"}, "bader_charges_e": {"O103": -1.18, "O106": -1.2, "H109": 0.01, "Ru115": 1.04, "C126": 0.05, "C127": -0.09, "C128": -0.04, "C129": -0.11, "C130": -0.09}, "gap_eV": {"r²SCAN+rVV10": 0.75, "HSE06-D3(BJ)": 1.99}, "dipole_e_Å": 0.05, "other_bonds_since_the_reactants": "Zn91–O105 and Zn94–O106 parted"}, {"state": "the surface after the step", "is": "a minimum", "lengths_Å": {"Ru115–O103": 1.96, "Ru115–O106": 2.14}, "bonded_neighbours_Å": {"O103": "Ru115 1.96, Zn92 2.01, Zn95 2.14, Zn97 2.22", "O106": "H112 0.97, Zn102 2.03, Ru115 2.14", "Ru115": "O103 1.96, O106 2.14, C117 2.10, C119 2.11, C118 2.12, C116 2.14, C120 2.17"}, "bader_charges_e": {"O103": -1.15, "O106": -1.22, "Ru115": 0.86}, "gap_eV": {"r²SCAN+rVV10": 0.51, "HSE06-D3(BJ)": 1.7}, "band_edges_from_the_vacuum_eV": {"r²SCAN+rVV10": {"highest_filled": -3.81, "lowest_empty": -3.3}, "HSE06-D3(BJ)": {"highest_filled": -4.52, "lowest_empty": -2.82}}, "dipole_e_Å": -0.05, "other_bonds_since_the_reactants": "Zn91–O105 and Zn94–O106 parted"}]}], "rates": {"about": "Rates are by transition-state theory, from each named method's energies on r²SCAN+rVV10's structures, with a value for each temperature. The spread is the range of the methods' logarithms. rev-vdW-DF2 and optB88-vdW are close kin, so their agreement shows little. Gases are ideal, with their translation, rigid rotation, symmetry number and spin. Calculated vibrations are r²SCAN+rVV10's harmonic ones, of the whole molecule and of the surface's light atoms that it engages. A small imaginary one counts as real, and any under 50 cm⁻¹ is raised to that. Estimated vibrations come from a rule of ours, which turns a gas's rigid motions into soft vibrations and is fitted to calculated ones, so their prefactors are only typical ones. On 919 calculated states, most of them outside that fit, it misses the free energy's thermal part by 12% on average (about 13-fold in a rate at 280 °C), and by far more with bulky ligands, so it's shifted to match a like calculated state where there is one. Every site is taken to cover 0.2 nm², to match the calculated one, to ignore its neighbours and to trap each molecule that strikes it while it's empty. Desorption follows from that by detailed balance. “At once” marks a constant over kT/h, about 10¹³ s⁻¹, where this theory fails and no spread is given. A reaction's rate is how fast an unreacted site is converted for good, if that were its only reaction. A product can fall back until its by-product leaves, or until a further step uses it up, which is assumed to take a second. Only the time that a site spends unreacted is counted, so a rate can exceed that step's. The rate includes the wait for a molecule, so it can't exceed the collisions, and methods that all reach that limit may still differ on the barrier. Tunnelling, other conformers and a weakly bound molecule's free gliding are left out, so the spread isn't the whole error. These are single steps on an ideal face, and not rates of growth.", "celsius": [150, 250, 350, 450], "gas_pressure_Pa": 10, "log10_collisions_with_a_site_per_second": [4.2, 4.2, 4.1, 4.1], "the_whole_molecule": {"vibrations": "calculated", "entropy_of_adsorption_J_per_mol_K_at_250_C_and_1_bar": -156, "desorption": {"log10_prefactor_per_second_at_250_C": 16.1, "arrhenius_activation_energy_eV_at_250_C": {"r²SCAN+rVV10": 0.71, "rev-vdW-DF2": 0.47, "optB88-vdW": 0.69, "HSE06-D3(BJ)": 0.73, "ωB97M-V": 0.71}, "log10_rate_constant_per_second": {"r²SCAN+rVV10": [7.7, 9.3, 10.4, 11.1], "rev-vdW-DF2": [10.5, 11.6, 12.3, 12.8], "optB88-vdW": [7.9, 9.5, 10.5, 11.3], "HSE06-D3(BJ)": [7.4, 9.1, 10.2, 11.0], "ωB97M-V": [7.6, 9.2, 10.3, 11.1], "spread": [3.1, 2.5, 2.1, 1.8]}}, "log10_share_of_sites_taken_if_it_did_not_react": {"r²SCAN+rVV10": [-3.4, -5.1, -6.2, -7.0], "rev-vdW-DF2": [-6.3, -7.4, -8.2, -8.7], "optB88-vdW": [-3.7, -5.3, -6.4, -7.2], "HSE06-D3(BJ)": [-3.2, -4.9, -6.0, -6.8], "ωB97M-V": [-3.3, -5.0, -6.2, -7.0], "spread": [3.1, 2.5, 2.2, 1.9]}}, "reactions": [{"equation": "RuCp₂ → Ru(C₅H₅)* + C₅H₅*", "note": "A constrained structure stands in for its transition state, so its rate is rough. By r²SCAN+rVV10 at 250 °C its product mostly falls back, so its rate rests on the assumed further step, and would be higher if that is quicker.", "vibrations": "calculated and estimated", "over_its_transition_state_from_the_bound_molecule": {"log10_prefactor_per_second_at_250_C": 11.5, "arrhenius_activation_energy_eV_at_250_C": {"r²SCAN+rVV10": 1.43, "rev-vdW-DF2": 1.47, "optB88-vdW": 1.34, "HSE06-D3(BJ)": 1.36}, "log10_rate_constant_per_second": {"r²SCAN+rVV10": [-5.5, -2.3, -0.1, 1.5], "rev-vdW-DF2": [-6.0, -2.6, -0.3, 1.3], "optB88-vdW": [-4.5, -1.4, 0.7, 2.2], "HSE06-D3(BJ)": [-4.6, -1.5, 0.6, 2.1], "spread": [1.5, 1.2, 1.0, 0.9]}}, "log10_reverse_rate_constant_per_second": {"r²SCAN+rVV10": [-1.2, 1.4, 3.2, 4.5], "rev-vdW-DF2": [-0.3, 2.2, 3.8, 5.1], "optB88-vdW": [-0.1, 2.3, 4.0, 5.2], "HSE06-D3(BJ)": [-0.3, 2.2, 3.9, 5.1], "spread": [1.1, 0.9, 0.8, 0.7]}, "log10_rate_of_first_reaching_its_product_per_site_per_second": {"r²SCAN+rVV10": [-9.0, -7.4, -6.3, -5.5], "rev-vdW-DF2": [-12.3, -10.0, -8.5, -7.4], "optB88-vdW": [-8.2, -6.7, -5.7, -5.0], "HSE06-D3(BJ)": [-7.8, -6.4, -5.5, -4.8], "spread": [4.5, 3.6, 3.0, 2.6]}, "log10_rate_per_site_per_second_if_it_were_the_only_reaction": {"r²SCAN+rVV10": [-9.0, -8.8, -9.5, -10.0], "rev-vdW-DF2": [-12.4, -12.2, -12.4, -12.5], "optB88-vdW": [-8.4, -9.0, -9.7, -10.2], "HSE06-D3(BJ)": [-8.0, -8.6, -9.4, -9.9], "spread": [4.4, 3.6, 3.0, 2.6]}}, {"equation": "O–H* + RuCp₂ → O–Ru(C₅H₅)* + CpH", "vibrations": "calculated", "over_its_transition_state_from_the_bound_molecule": {"log10_prefactor_per_second_at_250_C": 11.5, "arrhenius_activation_energy_eV_at_250_C": {"r²SCAN+rVV10": 1.67, "rev-vdW-DF2": 1.64, "optB88-vdW": 1.56, "HSE06-D3(BJ)": 1.92}, "log10_rate_constant_per_second": {"r²SCAN+rVV10": [-8.3, -4.5, -2.0, -0.1], "rev-vdW-DF2": [-8.0, -4.3, -1.7, 0.1], "optB88-vdW": [-7.1, -3.5, -1.1, 0.6], "HSE06-D3(BJ)": [-11.3, -6.9, -4.0, -1.8], "spread": [4.2, 3.4, 2.9, 2.4]}}, "log10_reverse_rate_constant_per_second": {"r²SCAN+rVV10": [8.3, 9.3, 9.9, 10.4], "rev-vdW-DF2": [8.3, 9.2, 9.9, 10.3], "optB88-vdW": [7.5, 8.6, 9.3, 9.9], "HSE06-D3(BJ)": [9.0, 9.8, 10.3, 10.8], "spread": [1.5, 1.2, 1.0, 0.9]}, "desorption_of_its_by_product": {"log10_prefactor_per_second_at_250_C": 18.3, "arrhenius_activation_energy_eV_at_250_C": {"r²SCAN+rVV10": 0.9, "rev-vdW-DF2": 0.65, "optB88-vdW": 0.79, "HSE06-D3(BJ)": 0.71}, "log10_rate_constant_per_second": {"r²SCAN+rVV10": [7.5, 9.6, 11.0, 11.9], "rev-vdW-DF2": [10.5, 12.0, 13.0, "at once"], "optB88-vdW": [8.8, 10.6, 11.9, 12.7], "HSE06-D3(BJ)": [9.8, 11.4, 12.5, "at once"], "spread": [3.0, 2.4, 2.0, null]}}, "log10_chance_that_a_colliding_molecule_reacts_before_it_leaves": {"r²SCAN+rVV10": [-16.9, -14.0, -12.4, -11.2], "rev-vdW-DF2": [-18.5, -15.9, -14.0, -12.7], "optB88-vdW": [-15.0, -13.0, -11.6, -10.6], "HSE06-D3(BJ)": [-18.8, -16.0, -14.2, -12.8], "spread": [3.8, 3.0, 2.6, 2.2]}, "log10_rate_per_site_per_second_if_it_were_the_only_reaction": {"r²SCAN+rVV10": [-12.6, -9.8, -8.2, -7.1], "rev-vdW-DF2": [-14.3, -11.7, -9.9, -8.6], "optB88-vdW": [-10.8, -8.8, -7.5, -6.5], "HSE06-D3(BJ)": [-14.5, -11.8, -10.0, -8.7], "spread": [3.7, 3.0, 2.5, 2.2]}}]}, "run_times": ["placing of the adsorbate's starts, by geometry alone: 5 s on 4 vCPUs (AMD EPYC).", "relaxations with a learned potential, and not DFT, 2 runs (135 atoms): 4 to 41 s each on one shared H100.", "anneals by molecular dynamics, and relaxations with a learned potential, and not DFT, 3 runs (124 to 135 atoms): 20 to 41 s each on one shared H100.", "search for poses with the learned potential PET-MAD-S 1.6.0 and D3 (135 atoms): 1,622 s on 16 vCPUs (AMD EPYC).", "r²SCAN+rVV10 relaxation, with the learned potential PET-MAD choosing the steps, 15 runs (114 to 135 atoms): 35 to 398 s each on 16 vCPUs (AMD EPYC, Intel Xeon).", "r²SCAN+rVV10 single point, with a search for lower electronic states, 20 runs (114 to 135 atoms): 44 to 686 s each on 16 vCPUs (AMD EPYC, Intel Xeon).", "r²SCAN+rVV10 relaxation of a molecule in the DFT code, with the learned potential PET-MAD choosing the steps, 2 runs (11 to 21 atoms): 28 to 31 s each on 8 vCPUs (AMD EPYC).", "r²SCAN+rVV10 single point of a molecule in the DFT code, with a search for lower electronic states, 2 runs (11 to 21 atoms): 41 to 63 s each on 8 vCPUs (AMD EPYC).", "search for the step's paths with the learned potential PET-MAD and D3(BJ), 2 runs (135 atoms): 8,501 to 20,216 s each on 16 vCPUs (AMD EPYC).", "first guesses at the step's saddles with the learned potential PET-MAD and D3(BJ), 2 runs (135 atoms): 517 to 591 s each on 16 vCPUs (AMD EPYC).", "searches for saddles and their ends with a learned potential, and not DFT, 6 runs (135 atoms): 49 to 631 s each on one shared H100.", "turning groups about their bonds, with no energies, 2 runs: 3 to 5 s each on 4 vCPUs (AMD EPYC).", "checks of the proposed structures with the learned potential PET-MAD and D3(BJ), 2 runs (135 atoms): 576 to 762 s each on 8 vCPUs (AMD EPYC).", "r²SCAN+rVV10 search for saddles and their ends in the DFT code, with the learned potential PET-MAD choosing the steps, 2 runs (135 atoms): 1,053 to 6,787 s each on 32 vCPUs (AMD EPYC, Intel Xeon).", "search for the lowest product with the learned potential PET-MAD and D3(BJ) (135 atoms): 1,082 s on 16 vCPUs (AMD EPYC).", "r²SCAN+rVV10 search near a path's top in the DFT code, with the learned potential PET-MAD choosing the steps (135 atoms): 229 s on 16 vCPUs (AMD EPYC).", "rev-vdW-DF2 single point, with a search for lower electronic states, 5 runs (114 to 135 atoms): 44 to 122 s each on 16 vCPUs (AMD EPYC).", "optB88-vdW single point, with a search for lower electronic states, 5 runs (114 to 135 atoms): 48 to 223 s each on 16 vCPUs (AMD EPYC, Intel Xeon).", "HSE06-D3(BJ) single point, with a search for lower electronic states, 4 runs (135 atoms): 390 to 1,194 s each on 16 vCPUs (Intel Xeon).", "rev-vdW-DF2 single point of a molecule in the DFT code, with a search for lower electronic states, 2 runs (11 to 21 atoms): 24 s each on 8 vCPUs (AMD EPYC).", "optB88-vdW single point of a molecule in the DFT code, with a search for lower electronic states, 2 runs (11 to 21 atoms): 25 to 28 s each on 8 vCPUs (AMD EPYC).", "HSE06-D3(BJ) single point of a molecule in the DFT code, with a search for lower electronic states (21 atoms): 12 s on one H200.", "ωB97M-V single point of a molecule in the DFT code, with a search for lower electronic states (21 atoms): 16 s on one H200.", "HSE06-D3(BJ) single point, with a search for lower electronic states (114 atoms): 12 s on one H200.", "ωB97M-V single point, with a search for lower electronic states (114 atoms): 25 s on one H200.", "ωB97M-V single point, with a search for lower electronic states, 2 runs (135 atoms): 1,991 to 4,784 s each on 16 vCPUs (Intel Xeon).", "r²SCAN+rVV10 search for saddles and their ends in the DFT code, with the learned potential PET-MAD choosing the steps, 2 runs (135 atoms): 3,516 to 6,607 s each on 16 vCPUs (Intel Xeon).", "HSE06-D3(BJ) single point of a molecule in the DFT code, with a search for lower electronic states (11 atoms): 30 s on 8 vCPUs (AMD EPYC).", "rev-vdW-DF2 single points on 7 structures in the DFT code, with a search for lower electronic states (135 atoms): 1,360 s on 16 vCPUs (Intel Xeon).", "optB88-vdW single points on 7 structures in the DFT code, with a search for lower electronic states (135 atoms): 720 s on 16 vCPUs (Intel Xeon).", "HSE06-D3(BJ) single points on 7 structures in the DFT code, with a search for lower electronic states (135 atoms): 2,520 s on 16 vCPUs (Intel Xeon).", "r²SCAN+rVV10 force constants by finite differences in the DFT code, 10 runs (114 to 135 atoms): 793 to 2,202 s each on 16 vCPUs (AMD EPYC, Intel Xeon).", "r²SCAN+rVV10 force constants by finite differences in the DFT code, 2 runs (11 to 21 atoms): 819 to 1,193 s each on 8 vCPUs (AMD EPYC, Intel Xeon)."]}